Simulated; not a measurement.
{"fragment": "C6H6", "formula": "C6H6", "abbreviations": {"C6H6": "benzene, C6H6"}, "face": "Cu(111)", "about": "Part of a network of reactions for the thermal atomic layer deposition of Cu on itself. The slab was cut from the crystal at rev-vdW-DF2's lattice (a = 3.608 Å), and is 6.2 Å thick, with its lowest 50% of atoms held. In rev-vdW-DF2's tests of this slab with Cl, CO and an adatom, a finer k-mesh than the energies' moved an energy of adsorption by up to 0.02 eV (1.4%), a wider cell (where the site was the same) by 0.03 eV (2.2%), and more held layers by 0.04 eV (3.0%), where the percentages are of those energies' mean size.", "method": "Plane-wave PAW DFT. rev-vdW-DF2 made the structures and vibrations, from starts that learned potentials proposed, and r²SCAN+rVV10, optB88-vdW and RPBE are single points on those structures. optB88-vdW is close kin to rev-vdW-DF2, so their agreement shows little, and RPBE has no dispersion, so it binds large fragments too weakly. A star marks what is adsorbed. Each fragment is alone in its cell on a clean face, where a film that grows is crowded and rough. Energies are electronic, with no zero-point energy unless they say so. The slab is Cu64, with its lowest 32 atoms held, in a cell of 0.90 nm² by 22.5 Å, with a dipole correction. Its k-mesh is 2×2 shifted for structures and 4×4 shifted for energies, which are extrapolated from a Gaussian smearing of 0.2 eV. Each energy had a search for lower electronic states. rev-vdW-DF2's also tested for a magnet, and the other methods have spin only where it found one. Free molecules and solids were relaxed in rev-vdW-DF2 too, in cells and meshes of their own, and each method has one cutoff for them and the slab. Atoms count as bonded within 1.22 times the sum of their covalent radii plus 0.1 Å, and hollows of different stacking aren't told apart. Wavenumbers are with the slab held still, so by the reduced mass the stretch of a bond to one of its atoms is too low, by up to about half where that atom is much the lighter.", "search": "The learned potential PET-MAD relaxed 112 starts, which were made by docking it at random sites. It then tried 96 changes to the lowest. Another learned potential relaxed 144 more starts. DFT relaxed 4 of the proposed structures.", "known_errors": ["Against 9 binding energies of H, O and small molecules on Ru, Rh and Ir, derived from measurements, the mean absolute error was 0.33 eV (29% of the mean size) in rev-vdW-DF2, 0.49 (43%) in r²SCAN+rVV10, 0.33 (29%) in optB88-vdW and 0.29 (25%) in RPBE. In rev-vdW-DF2, all of them were too strong. RPBE's error is mostly that of NH₃ and two alkanes, which it binds too weakly or not at all. In rev-vdW-DF2, 7 differences between them of over 0.2 eV (0.61 on average) were 25% off, and 100% had the right sign. So rev-vdW-DF2 missed our pass mark (0.2 eV and 25%, with differences under 50% off and 85% right in sign). Trends between faces are barely tested. No measured case had a halogen, a precursor or a large ligand, or was on Mo or a compound.", "A random 75 early fragments were searched again, about three times as hard and from another seed. In rev-vdW-DF2 that found a state over 0.1 eV lower (3% of a mean formation energy) in 6 of them, by at most 0.8 eV. The larger ones among them had had about 50 to 65 starts on PET-MAD, where later ones have 112."], "adsorption_energy_eV": {"reaction": "C6H6(g) → C6H6*", "rev-vdW-DF2": -0.57, "r²SCAN+rVV10": -0.81, "optB88-vdW": -0.68, "RPBE": 0.47, "range": "1.28 eV, 202% of their mean size (0.24 eV without RPBE)", "signs": "differ, but only by RPBE's"}, "formation_energy_eV": {"reaction": "6 CH4(g) → C6H6* + 9 H2(g)", "rev-vdW-DF2": 5.79, "r²SCAN+rVV10": 6.46, "optB88-vdW": 5.6, "RPBE": 7.47, "range": "1.87 eV, 30% of their mean size (0.86 eV without RPBE)", "signs": "agree"}, "desorption": {"about": "Whole, by detailed balance with an ideal gas, assuming that every collision sticks with no barrier, on 15 sites a nm². It may react sooner. The adsorbate's atoms vibrate harmonically on a rigid slab, with imaginary modes and those under 50 cm⁻¹ raised to that, which understates the entropy of what is loosely bound.", "°C": [200, 300, 400], "rev-vdW-DF2_zero_point_change_on_adsorbing_eV": 0.01, "free_energy_of_adsorption_at_10_Pa_eV": {"rev-vdW-DF2": [0.52, 0.73, 0.94], "r²SCAN+rVV10": [0.28, 0.49, 0.71], "optB88-vdW": [0.41, 0.63, 0.84]}, "log10_rate_constant_per_s": {"rev-vdW-DF2": [9.5, 10.4, 11.0], "r²SCAN+rVV10": [6.9, 8.3, 9.2], "optB88-vdW": [8.4, 9.4, 10.2], "range": [2.6, 2.1, 1.8]}, "unbound_at_this_structure_or_too_weakly_bound_for_a_rate_in": ["RPBE"]}, "in_rev-vdW-DF2": {"bonded": "no bond to the slab", "bonds_to_the_slab_Å": "none, and the nearest contact is 2.92 Å", "own_bonds_Å": {"C1–C3": 1.4, "C3–C5": 1.4, "C5–C7": 1.4, "C7–C9": 1.4, "C1–C11": 1.4, "C9–C11": 1.4}, "bader_charge_e": 0.03, "bader_charges_e": {"C1": -0.04, "C3": -0.03, "C5": -0.04, "C7": -0.03, "C9": -0.04, "C11": -0.03}, "work_function_eV": {"clean": 5.02, "with_it": 4.32}, "largest_move_of_a_slab_atom_Å": 0.03, "wavenumbers_cm-1": "28 35 41 66 86 90 387 388 597 597 680 688 832 833 943 944 974 978 996 1025 1025 1142 1157 1159 1334 1336 1456 1457 1565 1565 3065 3072 3073 3086 3086 3092", "structure_Å": "C1 0.00 0.00 2.93; H2 -0.96 -0.53 2.94; C3 1.20 -0.72 2.93; H4 1.18 -1.82 2.94; C5 2.43 -0.05 2.92; H6 3.36 -0.61 2.94; C7 2.45 1.35 2.92; H8 3.41 1.88 2.93; C9 1.25 2.08 2.92; H10 1.28 3.17 2.94; C11 0.03 1.40 2.93; H12 -0.91 1.96 2.93"}, "run_times": ["a search for a fragment's poses with the learned potential PET-MAD (76 atoms): 930 s on 16 vCPUs (Intel Xeon).", "relaxations with a learned potential, and not DFT (76 atoms): 14 s on one shared H100.", "rev-vdW-DF2 relaxation of a slab, 5 runs (64 to 76 atoms): 33 to 378 s each on 16 vCPUs (AMD EPYC, Intel Xeon).", "rev-vdW-DF2 single point on a slab, with a search for lower electronic states, 3 runs (64 to 76 atoms): 61 to 1,195 s each on 16 vCPUs (AMD EPYC, Intel Xeon).", "r²SCAN+rVV10 single point on a slab, with a search for lower electronic states, 2 runs (64 to 76 atoms): 156 to 280 s each on 16 vCPUs (AMD EPYC, Intel Xeon).", "optB88-vdW single point on a slab, with a search for lower electronic states, 2 runs (64 to 76 atoms): 47 to 51 s each on 16 vCPUs (AMD EPYC).", "RPBE single point on a slab, with a search for lower electronic states, 2 runs (64 to 76 atoms): 42 to 161 s each on 16 vCPUs (AMD EPYC, Intel Xeon).", "rev-vdW-DF2 force constants of an adsorbate by finite differences in the DFT code, 2 runs (76 atoms): 762 to 872 s each on 16 vCPUs (Intel Xeon)."]}